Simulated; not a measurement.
{"formula": "FeGaSbO6", "space_group": "C2/c", "property": "orbital make-up of the electronic states", "method": {"name": "r²SCAN+U (U = 2.5 eV on Fe), with Löwdin's projections of the states", "program": "our DFT code", "known_error": "In our tests on eleven compounds of Cr to Ni, VASP's U, which acts on other orbitals than our DFT code's, gave the d states 1 to 9 points more of the valence edge, in one made the lowest empty state another band's, and moved the d states' centre up by up to 0.4 eV and the anion's p down by up to 0.6 in the five where those were compared, while another choice of orbitals often changes a share by 10 to 60% of itself."}, "notes": ["Our DFT code projects the states on free atoms' orbitals, made orthogonal by Löwdin's method, and our own script averages over energy, so counts and shares are approximate.", "A shell's centre is the mean energy of the middle 80% of its filled states, over all its element's atoms, and its marks are the means around their 10% and 90% points. Its count includes its share of the bonds, so a formally empty shell has one too.", "What a shell has below the lowest energy that is counted, as in the 2s bands of N, O and F, is left out, so its count can be short.", "Energies are from the valence-band top, and states are counted down to −12 eV, or −17 for Ga 4s and Sb 5s. A shell may have gaps between its marks, so its centre is a mean and needn't be a level. Weight in a distant band can pull a mark far out, and the centre too.", "The U lowers the filled states of the shell that it acts on and raises the empty ones, so these figures depend on its size.", "The shares of the highest filled and the lowest empty state are means over any states that are degenerate with them. Those within 0.3 eV can differ, since a flatter band nearby can outweigh that state.", "The rest of the states lies in shells that aren't named, such as most elements' outer s, or in no orbital, as between the atoms. Most metals' empty p shells aren't projected on, so their neighbours' counts and shares take in part of that weight.", "These states are calculated without spin–orbit coupling, which would split Sb 5p.", "The remaining notes are on the crystal's structure and ground state.", "In our tests on oxides, the gap in r²SCAN with a U missed measured ones by 0.5 eV on average, and was about as often too wide as too narrow.", "r²SCAN+U can choose the wrong magnetic order, or give one to a crystal that really has none."], "structure": {"cell": {"a": 5.164, "b": 8.762, "c": 8.552, "beta": 94.08}, "sites": [["Fe", "4a", 0, 0, 0], ["Ga", "4e", 0, 0.3281, 0.25], ["Sb", "4e", 0, 0.672, 0.25], ["O", "8f", 0.1356, 0.4998, 0.1171], ["O", "8f", 0.1625, 0.1663, 0.1312], ["O", "8f", 0.1655, 0.1657, 0.6324]], "relaxed_in": "r²SCAN+U (U = 2.5 eV on Fe)", "starting_structure": "a calculated one from the Alexandria database"}, "values": {"filled_shells": {"Fe 3d": {"electrons_per_atom": 5.6, "centre_eV": -5.83, "lower_mark_eV": -7.1, "upper_mark_eV": -2.0}, "Ga 4s": {"electrons_per_atom": 0.5, "centre_eV": -5.82, "lower_mark_eV": -7.3, "upper_mark_eV": -4.1}, "Ga 4p": {"electrons_per_atom": 0.7, "centre_eV": -3.75, "lower_mark_eV": -5.7, "upper_mark_eV": -2.0}, "Sb 5s": {"electrons_per_atom": 0.7, "centre_eV": -7.98, "lower_mark_eV": -8.3, "upper_mark_eV": -5.5}, "Sb 5p": {"electrons_per_atom": 1.0, "centre_eV": -4.5, "lower_mark_eV": -6.2, "upper_mark_eV": -2.5}, "O 2p": {"electrons_per_atom": 5.0, "centre_eV": -2.62, "lower_mark_eV": -5.9, "upper_mark_eV": -0.6}}, "shares_within_0.3_eV_of_the_valence_band_top_percent": {"O 2p": 88, "Fe 3d": 8, "the rest": 3}, "shares_within_0.3_eV_of_the_conduction_band_bottom_percent": {"O 2p": 92, "Fe 3d": 4, "Sb 5p": 1, "the rest": 3}, "shares_of_the_highest_filled_state_percent": {"O 2p": 87, "Fe 3d": 9, "the rest": 3}, "shares_of_the_lowest_empty_state_percent": {"O 2p": 92, "Fe 3d": 2, "Sb 5p": 1, "Ga 4p": 1, "the rest": 4}, "other_spins_edge_below_the_valence_band_top_eV": 0.06, "other_spins_edge_above_the_conduction_band_bottom_eV": 1.96, "top_and_bottom_have_opposite_spins": false}, "ground_state": {"method": "r²SCAN+U", "program": "our DFT code", "energy_above_hull_meV_per_atom": 178, "magnetic_order": "ferrimagnetic"}, "notes_on_the_results": {"notes": ["The remaining notes are on the crystal's structure and ground state.", "The crystal's relaxation began in space group P-31c with 18 atoms in the primitive cell, and didn't keep that symmetry."]}, "run_times": {"this_property": ["Our DFT code, r²SCAN+U single point with density of states (36 atoms, 96 k-points, 539-point k-mesh for the density of states, spin-polarised): 6.3 min on 16 vCPUs (AMD EPYC)."]}}